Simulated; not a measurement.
{"formula": "BaPd2Si2", "space_group": "C2/c", "property": "relaxed structure and formation energy", "method": {"name": "r²SCAN", "program": "dft", "known_error": "On alloys and other crystals with few anions or none in our tests, it missed measured formation enthalpies by 0.05 eV per atom and volumes by 1.5% on average. Its competing phases and elements may have used any of our builds. Put on one zero, their energies agreed within 0.13 meV per atom in nine of ten, but about one magnetic run in fifty ended in another state."}, "notes": ["A learned potential took the relaxation's first steps, and DFT finished it. No distortion of lower symmetry was looked for, except any that an order of spins or orbitals brings, so the crystal may be unstable against one.", "The hull is built from a list of measured and predicted phases of these elements, in the same method. Most of those were relaxed by a learned potential and then loosely by DFT, which in a few left the potential's cell as it was.", "In our tests the cohesive energies of 22 transition metals missed by 0.4 eV per atom on average, and a compound carries its elements' errors in proportion.", "The states at the Fermi level are averaged over about 0.1 eV.", "The formation energy is relative to bcc Ba, fcc Pd (ferromagnetic in r²SCAN, unlike the real metal; the moments lower that metal by about 10 meV per Pd atom) and diamond Si."], "values": {"formation_energy_eV_per_atom": -0.771, "energy_above_hull_meV_per_atom": 0, "cohesive_energy_eV_per_atom": 4.69, "band_gap_eV": 0.0, "states_at_fermi_level_per_eV_per_atom": 0.34, "unenhanced_sommerfeld_coefficient_mJ_per_K2_per_mol_of_atoms": 0.8, "density_g_per_cm3": 6.24, "volume_Å3_per_atom": 21.64, "magnetic_order": "none", "dimensions_of_bonding": 3, "is_polar": false, "nearest_neighbours_Å": {"Pd–Si": 2.37, "Ba–Si": 3.37}, "neighbours": {"Ba": "6 Si (2 at 3.37, 2 at 3.42 and 2 at 3.62 Å), 10 Pd at 3.48 to 3.92 Å and 2 Ba at 4.25 Å [4 more Si at 4.10 to 4.16 Å]", "Pd": "4 Si at 2.37 to 2.45 Å, 2 Pd at 2.78 and 3.07 Å and 3 Ba (1 at 3.48, 1 at 3.59 and 1 at 3.75 Å)", "Si": "4 Pd at 2.37 to 2.45 Å, 1 Si at 2.56 Å and 3 Ba (1 at 3.37, 1 at 3.42 and 1 at 3.62 Å) [2 more Ba at 4.10 to 4.16 Å]"}, "lowest_mixture_of_other_formulas": [{"formula": "Ba2Pd5Si4", "space_group": "Cmce", "share_of_atoms": 0.733, "formation_energy_eV_per_atom": -0.761, "structure_is_by_analogy": true}, {"formula": "BaPdSi2", "space_group": "Pmmn", "share_of_atoms": 0.267, "formation_energy_eV_per_atom": -0.633, "structure_is_from": "OQMD"}], "energy_above_that_mixture_meV_per_atom": -45}, "structure": {"cell": {"a": 10.726, "b": 6.855, "c": 7.827, "beta": 131.24}, "sites": [["Ba", "4e", 0, 0.1213, 0.25], ["Pd", "8f", 0.1195, 0.4057, 0.7056], ["Si", "8f", 0.1748, 0.3339, 0.0562]], "relaxed_in": "r²SCAN", "before_relaxation": {"source": "a guess, made by putting other elements into another crystal's structure, and relaxing or resizing it with learned potentials", "space_group": "C2/c", "cell": {"a": 10.691, "b": 6.812, "c": 7.875, "beta": 130.77}, "sites": [["Ba", "4e", 0, 0.1246, 0.25], ["Pd", "8f", 0.1167, 0.4043, 0.7039], ["Si", "8f", 0.1774, 0.3367, 0.0576]]}}, "notes_on_the_results": {"notes": ["Another structure of this formula, one built by analogy with a form of BaNi₂Si₂, in space group Cmcm, lies 22 meV per atom above the crystal.", "The relaxed crystal is itself among the listed phases, one built by analogy with a form of BaPt₂Si₂.", "No lower state came from starting with parallel spins."]}, "run_times": {"relaxation_and_ground_state": ["The learned potential PET-MAD, first guess at the structure, which DFT may not use (10 atoms): 16 s on 4 vCPUs (AMD EPYC).", "r²SCAN single point, 2 runs (10 atoms): 11 s (150 k-points, light settings) and 14 s (45 k-points, spin-polarised) on 4 vCPUs (AMD EPYC).", "r²SCAN single point, 3 runs (10 atoms): from 9 s (150 k-points, spin-polarised, light settings) to 13 s (420 k-points) on 16 vCPUs (AMD EPYC), summing to 32 s.", "r²SCAN relaxation (10 atoms, 180 k-points, 5 steps): 13 s on 16 vCPUs (AMD EPYC).", "r²SCAN single point with band energies (10 atoms, 6×6×6 k-mesh, bands at 271 k-points): 14 s on 16 vCPUs (AMD EPYC).", "Together these used 18 vCPU-minutes."]}}